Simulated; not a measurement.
{"formula": "HfTiCu4Al2", "space_group": "P4/mmm", "property": "optical response and colour of a metal", "method": {"name": "r²SCAN", "program": "dft", "known_error": "In our tests on 21 metals, its reflectance near 633 nm missed the measured one by 4 percentage points in the median, but by 19 to 28 in copper, TiN and AuAl₂, and in an earlier test by 38 in VN."}, "notes": ["The spectrum is that of independent particles, without local fields or spin–orbit coupling. The free electrons' damping isn't calculated, but taken as 0.1 eV. The transitions between bands are smeared by 0.1 eV, and their lifetimes, which would smooth peaks and dips, are left out.", "A reflectance is a flat surface's at normal incidence, and the colour is that of its mirror reflection in daylight. They and ε are means over polarisations. The film is free-standing and has that mean ε, and the sunlight is AM1.5G. The sphere is far smaller than the wavelength, and a value for a range is a mean over photon energy.", "r²SCAN puts the filled d bands of Cu too high, so any transitions from them begin too low, in a true metal by some tenths of an eV.", "The lowest plasmon is taken as the first energy at which ε₁ rises through zero with an ε₂ under 2, or under 5 if that zero is sharp. The strongest peak of energy loss can lie far higher. Over 8 eV ε₁ often grazes zero, so the plasmon can be many eV wide, and another zero could have counted. Its energy hasn't been tested against measurement."], "values": {"unscreened_plasma_energy_of_free_electrons_eV": 5.0, "least_unscreened_plasma_energy_over_polarisations_eV": 4.92, "polarisation_of_plasmon_and_onset": "none, as they are those of the mean ε", "lowest_plasmon_eV": 15.55, "interband_onset_eV": null, "reflectance_percent": {"450 nm": 39, "550 nm": 41, "633 nm": 49, "650 nm": 51}, "permittivity_at_633_nm": {"ε1": -0.87, "ε2": 14}, "interband_ε2": {"0.5 eV": 8.4, "0.75 eV": 10, "1 eV": 15, "1.25 eV": 20, "1.5 eV": 22, "2 eV": 13, "3 eV": 11, "5 eV": 13}, "plasmonic_quality_−ε1/ε2_at_633_nm": 0.06, "colour_CIELAB": {"L*": 71, "a*": 5, "b*": 5, "C*": 7}, "sunlight_absorbed_by_an_opaque_piece_percent": 48, "daylight_through_a_10_nm_film_percent": 36, "width_of_hyperbolic_range_eV": 0.0, "absorption_of_a_small_sphere_in_water_um2_per_um3": {"400 to 700 nm": 16, "700 to 1350 nm": 6.5}, "mean_interband_ε2_from_800_to_2500_nm": 15}, "structure": {"cell": {"a": 4.294, "c": 6.075}, "sites": [["Hf", "1a", 0, 0, 0], ["Ti", "1d", 0.5, 0.5, 0.5], ["Cu", "4i", 0, 0.5, 0.2626], ["Al", "1b", 0, 0, 0.5], ["Al", "1c", 0.5, 0.5, 0]], "relaxed_in": "r²SCAN", "starting_structure": "a calculated one from the Open Quantum Materials Database"}, "ground_state": {"method": "r²SCAN", "program": "dft", "energy_above_hull_meV_per_atom": 14, "magnetic_order": "none"}, "notes_on_the_results": {"notes": ["The free electrons' plasma energy is 5.00 eV (4.9 across c and 5.2 along c). The mean ε₁ first rises through zero at 1.04 eV, but with an ε₂ of 18 that is too damped to count as a plasmon. The lowest zero that is sharp, or has little loss, is the plasmon at 15.55 eV.", "Up to 8 eV, the mean ε₂ of the transitions between bands has local peaks of 22 at 1.5 eV and 16 at 3.8 eV. It is already over 1 at 0.3 eV, the lowest energy that is looked at, so no onset is given. A clear window, in which it stays under 1 just above the plasmon, is looked for only where the plasmon lies under 5 eV.", "The absorption of a small sphere of it in water has no strong, clear peak between 0.5 and 5 eV, but rises to 40 μm² per μm³ by 5 eV. The sphere's plasmon needs ε₁ near −3.5 and a small ε₂.", "From 4.59 eV to 4.78 eV, ε₁ is negative for one polarisation and positive for another, and that is the widest of several such stretches. But to count as hyperbolic it has to be larger in size than ε₂ in both, and no such range is 0.05 eV wide. Within that stretch it comes nearest at 4.68 eV, where ε is 0.79 + 15i across c and −0.77 + 14i along c."]}, "run_times": {"this_property": ["r²SCAN single point with independent-particle optics (8 atoms, 490 k-points, 245-point k-mesh for the optics, 107 bands, k·p interpolation between the k-points): 69 s on 4 vCPUs (AMD EPYC)."]}}